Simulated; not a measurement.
{"formula": "GdRu2", "space_group": "P6_3/mmc", "property": "an error bar on a formation energy", "method": {"name": "BEEF-vdW's ensemble, starting from the crystal as relaxed in r²SCAN", "program": "VASP 6.6.1", "settings": {"compare": "elements"}, "run_in": "BEEF-vdW", "as_run": ["Energies in BEEF-vdW, by VASP. Each spread is one standard deviation over its ensemble of functionals, with the structures and densities held.", "The crystal was relaxed again in BEEF-vdW, from its ground state's magnetic order, and its volume grew by 2.6% and its order became ferromagnetic."], "by_quantity": ["formation energy: BEEF-vdW, with its ensemble's spread"], "in_general": "The crystal, its elements and competing phases are relaxed in BEEF-vdW, which has an ensemble of variants (Wellendorff et al., 2012). All variants are GGAs with the same dispersion, so their spread misses shared errors. Of our 124 nonmagnetic compounds, 65% had a measured enthalpy within one spread. BEEF-vdW's formation enthalpies averaged 0.18 eV per atom too shallow for insulators, 0.12 for carbides, nitrides and borides, and about right for intermetallics. VASP gives the energies, their parts, forces and stresses, and ASE makes the ensemble's members from the parts. Our own scripts step the structures to their minima, take differences between phases, and work out the members' spread and shares."}, "notes": ["Energies in BEEF-vdW, by VASP. Each spread is one standard deviation over its ensemble of functionals, with the structures and densities held.", "It wasn't set against any competing phase.", "All the ensemble's functionals are GGAs, so its spread leaves out what a U or exact exchange would do to d or f electrons with moments. Our 124 test compounds had no moments."], "values": {"formation_energy_in_BEEF-vdW_in_eV_per_atom": -0.263, "spread_of_the_formation_energy_over_BEEF-vdW's_ensemble_in_eV_per_atom": 0.104}, "structure": {"cell": {"a": 5.271, "c": 8.928}, "sites": [["Gd", "4f", "1/3", "2/3", 0.0665], ["Ru", "2a", 0, 0, 0], ["Ru", "6h", 0.83, 0.66, 0.25]], "relaxed_in": "r²SCAN", "starting_structure": "a calculated one from the Open Quantum Materials Database"}, "notes_on_the_results": {"notes": ["The crystal was relaxed again in BEEF-vdW, from its ground state's magnetic order, and its volume grew by 2.6% and its order became ferromagnetic.", "Formation energy: −0.263 eV per atom, with a spread of 0.104, from hcp Gd (space group P6_3/mmc, antiferromagnetic in BEEF-vdW, unlike the real metal) and hcp Ru (space group P6_3/mmc)."], "on_the_method": {"uncertainty_of_the_calculation": {"formation energy": "0.1 eV per atom"}}}, "run_times": {"this_calculation": ["VASP, BEEF-vdW single point, 2 runs (12 atoms, spin-polarised): 2.1 min (32 k-points, light settings) and 15 min (320 k-points) on 16 vCPUs (Intel Xeon).", "The learned potential PET-OMat, finite-difference Hessian to precondition DFT's relaxation, 2 runs (12 atoms): 10 to 17 s each on 4 vCPUs (AMD EPYC).", "VASP, BEEF-vdW relaxation, 2 runs (12 atoms, spin-polarised, 3 steps): 24 min (144 k-points) and 44 min (320 k-points) on 16 vCPUs (Intel Xeon).", "VASP, BEEF-vdW single point with its error ensemble, 3 runs: from 26 s (2 atoms, 4,719 k-points) to 15 min (12 atoms, 320 k-points, spin-polarised) on 16 vCPUs, summing to 18 min.", "Together these used 28 vCPU-hours."]}}